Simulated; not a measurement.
{"formula": "BaAuGa2Ge", "space_group": "I4mm", "property": "Mössbauer parameters", "of": {"nucleus": "197Au"}, "method": {"name": "r²SCAN", "program": "dft", "known_error": "Those of linear gold(I) were 11 to 38% too small, and those of square-planar gold(III) up to 1.9 mm/s off, most of all where the measured one is near zero."}, "notes": ["Spin–orbit coupling is left out, which can move the gradients at and beside Au. In our tests it moved some heavy elements' by next to nothing, and Bi's in Bi₂Se₃ by over half.", "The line was fitted to shifts from −1.47 to +2.45 mm/s, so one outside that range may be further off."], "values": {"sites": {"Au": {"isomer_shift_mm_per_s": null, "quadrupole_splitting_mm_per_s": -0.58, "Vzz_1e21_V_per_m2": -5.48, "asymmetry": 0, "Vzz_axis": "along c (towards a neighbouring Ge)"}}}, "structure": {"cell": {"a": 4.564, "c": 10.889}, "sites": [["Ba", "2a", 0, 0, 0], ["Au", "2a", 0, 0, 0.3668], ["Ga", "4b", 0, 0.5, 0.2486], ["Ge", "2a", 0, 0, 0.6113]], "relaxed_in": "r²SCAN", "starting_structure": "a guess, made by putting other elements into another crystal's structure, and relaxing or resizing it with learned potentials"}, "ground_state": {"method": "r²SCAN", "program": "dft", "energy_above_hull_meV_per_atom": 0, "magnetic_order": "none"}, "notes_on_the_results": {"notes": ["The parameters are for atoms at rest. Velocities are for the γ ray of 77.3 keV. The splitting has the sign of eQVzz, for the ground level's tabulated quadrupole moment Q of +547 mb (Stone, IAEA, INDC(NDS)-0833, 2021).", "At Au the isomer shift comes out as +3.79 mm/s.", "By Löwdin's projections in the DFT code, Au's d orbitals hold 9.55 electrons, and dxy + dx²−y² − (dxz + dyz)/2 − dz² is −0.01, with z along the axis of Vzz. These counts move charge from anions to cations, so they compare only between sites with like neighbours, and to about 0.03 electron. A positive imbalance makes Vzz more positive, but uneven p orbitals, which aren't counted, often outweigh it.", "The isomer shift is against a source in Pt, from the density at the nucleus by a straight line that is fitted to the measured shifts of 12 sites. It misses those by nearly a fifth of their range, so the shift isn't given as a value."]}, "run_times": {"this_property": ["r²SCAN single point with electric field gradients (5 atoms, 3,888 k-points): 72 s on 4 vCPUs (Intel Xeon).", "r²SCAN single point with electric field gradients on a coarser k-mesh as a check (5 atoms, 1,600 k-points): 27 s on 4 vCPUs (Intel Xeon).", "r²SCAN single point (5 atoms, 864 k-points): 22 s on 4 vCPUs (AMD EPYC).", "Together these used 8.1 vCPU-minutes."]}}